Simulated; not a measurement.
{"material": "Zn in Ru", "family": "solutes and basal stacking faults in ruthenium and titanium", "design": {"metal": "Ru", "solute": "Zn"}, "subject": "A solute's effect on the basal stacking fault I₂ of an hcp metal", "method": "The DFT code: r²SCAN with PAW at 420 eV and Gaussian smearing of 0.2 eV, extrapolated to none. Periodic stacks of six basal layers of four atoms, with and without the intrinsic fault I₂, have their atoms relaxed in a fixed cell, on a mesh of 17×17×6 k-points in Ru and 15×15×6 in Ti. A solute's volume comes from the stress in a crystal of 96 atoms, which the learned potential PET-OMat (for Ru) or PET-MAD (for Ti) relaxes first. V, Cr, Mn, Fe and Co are given a starting spin. If that potential finds that a rattle lowers any stack with the solute, all four start from its rattled minima, on a coarser mesh.", "check_against_measurements": {"summary": "No measured slope was found for any hcp metal, so the checks are on others. Five solutes' slopes in Cu and Ag were off by 60% of their size, and the ratio between two pure fcc metals' faults by about 30%. A sixth slope, of Mg in Al (Kritzinger 1967), whose measured change is within its own error, was missed by 36 mJ/m² for each at.%. The one hcp metal with a measured fault, Co, came out with the wrong sign (−75 mJ/m², against 27, Korner 1983), and so isn't offered.", "properties": {"slope of the stacking-fault energy": {"bar": "unchecked", "least_change_taken_as_resolved": "20 mJ/m² per at.%"}}}, "limits": "All is at 0 K. The solute takes the place of a metal atom and lies at random, so it doesn't gather at the fault, and whether it would dissolve or precipitate isn't tested. Each solute has six images of itself two bond lengths away in its layer, with their spins parallel, and the slope is that between 0 and 4.2 at.%. A solute with spin starts from one state in each cell, and no lower one is sought.", "values": [{"property": "volume that one dissolved atom adds", "value": 0.33, "unit": "Å³"}, {"property": "stacking-fault energy of the pure metal", "value": 702.062, "unit": "mJ/m²"}, {"property": "slope of the stacking-fault energy", "value": -38.236, "unit": "mJ/m² per at.%"}], "report": "Ru is hcp here, with a = 2.704 Å, c = 4.262 Å and a bulk modulus of 339 GPa.\nIn the grain, Zn (in place of one Ru, 12 neighbours at 2.67–2.72 Å and the next at 3.78) changes the volume by +0.33 Å³, or +2% of one Ru atom's. The learned potential PET-OMat relaxed that cell, and r²SCAN relaxed it further.\nAt 0 K, the intrinsic stacking fault of pure Ru costs 702.1 mJ/m². With Zn as a quarter of the first, second or third layer from the fault, it costs 468.5, 514.2 or 645.5. Their mean, 542.7, stands for a random solution of 4.2 at.%, at that solution's own volume, so each at.% changes the fault's energy by -38.24 mJ/m².", "cells": [{"cell": "clean grain", "k_mesh": [5, 5, 5], "energy_eV": -565507.420461315, "stress_GPa": [[-0.1759, 0.0, -0.0], [0.0, -0.1759, -0.0], [-0.0, -0.0, -0.1115]], "total_site_moment_bohr_magnetons": 0.0, "start_made_by": "the ideal lattice", "start_angstrom": {"symbols": ["Ru", "Ru", "Ru", "Ru", "Ru", "Ru", "Ru", "Ru", "Ru", "Ru", "Ru", "Ru", "Ru", "Ru", "Ru", "Ru", "Ru", "Ru", "Ru", "Ru", "Ru", "Ru", "Ru", "Ru", "Ru", "Ru", "Ru", "Ru", "Ru", "Ru", "Ru", "Ru", "Ru", "Ru", "Ru", "Ru", "Ru", "Ru", "Ru", "Ru", "Ru", "Ru", "Ru", "Ru", "Ru", "Ru", "Ru", "Ru", "Ru", "Ru", "Ru", "Ru", "Ru", "Ru", "Ru", "Ru", "Ru", "Ru", "Ru", "Ru", "Ru", "Ru", "Ru", "Ru", "Ru", "Ru", "Ru", "Ru", "Ru", "Ru", "Ru", "Ru", "Ru", "Ru", "Ru", "Ru", "Ru", "Ru", "Ru", "Ru", "Ru", "Ru", "Ru", "Ru", "Ru", "Ru", "Ru", "Ru", "Ru", "Ru", "Ru", "Ru", "Ru", "Ru", "Ru", "Ru"], "cell": [[10.8148, 0.0, 0.0], [-5.4074, 9.365892, 0.0], [0.0, 0.0, 12.7848]], "positions": [[0.0, 0.0, 0.0], [0.0, 1.560982, 2.1308], [0.0, 0.0, 4.2616], [0.0, 1.560982, 6.3924], [0.0, 0.0, 8.5232], [0.0, 1.560982, 10.654], [-1.35185, 2.341473, 0.0], [-1.35185, 3.902455, 2.1308], [-1.35185, 2.341473, 4.2616], [-1.35185, 3.902455, 6.3924], [-1.35185, 2.341473, 8.5232], [-1.35185, 3.902455, 10.654], [-2.7037, 4.682946, 0.0], [-2.7037, 6.243928, 2.1308], [-2.7037, 4.682946, 4.2616], [-2.7037, 6.243928, 6.3924], [-2.7037, 4.682946, 8.5232], [-2.7037, 6.243928, 10.654], [-4.05555, 7.024419, 0.0], [-4.05555, 8.585401, 2.1308], [-4.05555, 7.024419, 4.2616], [-4.05555, 8.585401, 6.3924], [-4.05555, 7.024419, 8.5232], [-4.05555, 8.585401, 10.654], [2.7037, 0.0, 0.0], [2.7037, 1.560982, 2.1308], [2.7037, 0.0, 4.2616], [2.7037, 1.560982, 6.3924], [2.7037, 0.0, 8.5232], [2.7037, 1.560982, 10.654], [1.35185, 2.341473, 0.0], [1.35185, 3.902455, 2.1308], [1.35185, 2.341473, 4.2616], [1.35185, 3.902455, 6.3924], [1.35185, 2.341473, 8.5232], [1.35185, 3.902455, 10.654], [0.0, 4.682946, 0.0], [0.0, 6.243928, 2.1308], [0.0, 4.682946, 4.2616], [0.0, 6.243928, 6.3924], [0.0, 4.682946, 8.5232], [0.0, 6.243928, 10.654], [-1.35185, 7.024419, 0.0], [-1.35185, 8.585401, 2.1308], [-1.35185, 7.024419, 4.2616], [-1.35185, 8.585401, 6.3924], [-1.35185, 7.024419, 8.5232], [-1.35185, 8.585401, 10.654], [5.4074, 0.0, 0.0], [5.4074, 1.560982, 2.1308], [5.4074, 0.0, 4.2616], [5.4074, 1.560982, 6.3924], [5.4074, 0.0, 8.5232], [5.4074, 1.560982, 10.654], [4.05555, 2.341473, 0.0], [4.05555, 3.902455, 2.1308], [4.05555, 2.341473, 4.2616], [4.05555, 3.902455, 6.3924], [4.05555, 2.341473, 8.5232], [4.05555, 3.902455, 10.654], [2.7037, 4.682946, 0.0], [2.7037, 6.243928, 2.1308], [2.7037, 4.682946, 4.2616], [2.7037, 6.243928, 6.3924], [2.7037, 4.682946, 8.5232], [2.7037, 6.243928, 10.654], [1.35185, 7.024419, 0.0], [1.35185, 8.585401, 2.1308], [1.35185, 7.024419, 4.2616], [1.35185, 8.585401, 6.3924], [1.35185, 7.024419, 8.5232], [1.35185, 8.585401, 10.654], [8.1111, 0.0, 0.0], [8.1111, 1.560982, 2.1308], [8.1111, 0.0, 4.2616], [8.1111, 1.560982, 6.3924], [8.1111, 0.0, 8.5232], [8.1111, 1.560982, 10.654], [6.75925, 2.341473, 0.0], [6.75925, 3.902455, 2.1308], [6.75925, 2.341473, 4.2616], [6.75925, 3.902455, 6.3924], [6.75925, 2.341473, 8.5232], [6.75925, 3.902455, 10.654], [5.4074, 4.682946, 0.0], [5.4074, 6.243928, 2.1308], [5.4074, 4.682946, 4.2616], [5.4074, 6.243928, 6.3924], [5.4074, 4.682946, 8.5232], [5.4074, 6.243928, 10.654], [4.05555, 7.024419, 0.0], [4.05555, 8.585401, 2.1308], [4.05555, 7.024419, 4.2616], [4.05555, 8.585401, 6.3924], [4.05555, 7.024419, 8.5232], [4.05555, 8.585401, 10.654]]}, "relaxed_by_dft_angstrom": {"symbols": ["Ru", "Ru", "Ru", "Ru", "Ru", "Ru", "Ru", "Ru", "Ru", "Ru", "Ru", "Ru", "Ru", "Ru", "Ru", "Ru", "Ru", "Ru", "Ru", "Ru", "Ru", "Ru", "Ru", "Ru", "Ru", "Ru", "Ru", "Ru", "Ru", "Ru", "Ru", "Ru", "Ru", "Ru", "Ru", "Ru", "Ru", "Ru", "Ru", "Ru", "Ru", "Ru", "Ru", "Ru", "Ru", "Ru", "Ru", "Ru", "Ru", "Ru", "Ru", "Ru", "Ru", "Ru", "Ru", "Ru", "Ru", "Ru", "Ru", "Ru", "Ru", "Ru", "Ru", "Ru", "Ru", "Ru", "Ru", "Ru", "Ru", "Ru", "Ru", "Ru", "Ru", "Ru", "Ru", "Ru", "Ru", "Ru", "Ru", "Ru", "Ru", "Ru", "Ru", "Ru", "Ru", "Ru", "Ru", "Ru", "Ru", "Ru", "Ru", "Ru", "Ru", "Ru", "Ru", "Ru"], "cell": [[10.8148, 0.0, 0.0], [-5.4074, 9.365892, 0.0], [0.0, 0.0, 12.7848]], "positions": [[-0.0, -0.0, -0.0], [0.0, 1.560982, 2.1308], [-0.0, -0.0, 4.2616], [0.0, 1.560982, 6.3924], [-0.0, -0.0, 8.5232], [0.0, 1.560982, 10.654], [-1.35185, 2.341473, -0.0], [-1.35185, 3.902455, 2.1308], [-1.35185, 2.341473, 4.2616], [-1.35185, 3.902455, 6.3924], [-1.35185, 2.341473, 8.5232], [-1.35185, 3.902455, 10.654], [-2.7037, 4.682946, -0.0], [-2.7037, 6.243928, 2.1308], [-2.7037, 4.682946, 4.2616], [-2.7037, 6.243928, 6.3924], [-2.7037, 4.682946, 8.5232], [-2.7037, 6.243928, 10.654], [-4.05555, 7.024419, -0.0], [-4.05555, 8.585401, 2.1308], [-4.05555, 7.024419, 4.2616], [-4.05555, 8.585401, 6.3924], [-4.05555, 7.024419, 8.5232], [-4.05555, 8.585401, 10.654], [2.7037, -0.0, -0.0], [2.7037, 1.560982, 2.1308], [2.7037, -0.0, 4.2616], [2.7037, 1.560982, 6.3924], [2.7037, -0.0, 8.5232], [2.7037, 1.560982, 10.654], [1.35185, 2.341473, -0.0], [1.35185, 3.902455, 2.1308], [1.35185, 2.341473, 4.2616], [1.35185, 3.902455, 6.3924], [1.35185, 2.341473, 8.5232], [1.35185, 3.902455, 10.654], [-0.0, 4.682946, -0.0], [0.0, 6.243928, 2.1308], [-0.0, 4.682946, 4.2616], [0.0, 6.243928, 6.3924], [-0.0, 4.682946, 8.5232], [0.0, 6.243928, 10.654], [-1.35185, 7.024419, -0.0], [-1.35185, 8.585401, 2.1308], [-1.35185, 7.024419, 4.2616], [-1.35185, 8.585401, 6.3924], [-1.35185, 7.024419, 8.5232], [-1.35185, 8.585401, 10.654], [5.4074, -0.0, -0.0], [5.4074, 1.560982, 2.1308], [5.4074, -0.0, 4.2616], [5.4074, 1.560982, 6.3924], [5.4074, -0.0, 8.5232], [5.4074, 1.560982, 10.654], [4.05555, 2.341473, -0.0], [4.05555, 3.902455, 2.1308], [4.05555, 2.341473, 4.2616], [4.05555, 3.902455, 6.3924], [4.05555, 2.341473, 8.5232], [4.05555, 3.902455, 10.654], [2.7037, 4.682946, -0.0], [2.7037, 6.243928, 2.1308], [2.7037, 4.682946, 4.2616], [2.7037, 6.243928, 6.3924], [2.7037, 4.682946, 8.5232], [2.7037, 6.243928, 10.654], [1.35185, 7.024419, -0.0], [1.35185, 8.585401, 2.1308], [1.35185, 7.024419, 4.2616], [1.35185, 8.585401, 6.3924], [1.35185, 7.024419, 8.5232], [1.35185, 8.585401, 10.654], [8.1111, -0.0, -0.0], [8.1111, 1.560982, 2.1308], [8.1111, -0.0, 4.2616], [8.1111, 1.560982, 6.3924], [8.1111, -0.0, 8.5232], [8.1111, 1.560982, 10.654], [6.75925, 2.341473, -0.0], [6.75925, 3.902455, 2.1308], [6.75925, 2.341473, 4.2616], [6.75925, 3.902455, 6.3924], [6.75925, 2.341473, 8.5232], [6.75925, 3.902455, 10.654], [5.4074, 4.682946, -0.0], [5.4074, 6.243928, 2.1308], [5.4074, 4.682946, 4.2616], [5.4074, 6.243928, 6.3924], [5.4074, 4.682946, 8.5232], [5.4074, 6.243928, 10.654], [4.05555, 7.024419, -0.0], [4.05555, 8.585401, 2.1308], [4.05555, 7.024419, 4.2616], [4.05555, 8.585401, 6.3924], [4.05555, 7.024419, 8.5232], [4.05555, 8.585401, 10.654]]}}, {"cell": "grain with one Zn", "site": "in place of one Ru, 12 neighbours at 2.67–2.72 Å and the next at 3.78", "energy_from_the_grain_eV": 0.0, "k_mesh": [5, 5, 5], "energy_eV": -562941.8784576259, "stress_GPa": [[-0.1624, -0.0, -0.0], [-0.0, -0.1624, -0.0], [-0.0, -0.0, -0.3979]], "total_site_moment_bohr_magnetons": 0.0, "start_made_by": "relaxation in the learned potential PET-OMat", "start_angstrom": {"symbols": ["Zn", "Ru", "Ru", "Ru", "Ru", "Ru", "Ru", "Ru", "Ru", "Ru", "Ru", "Ru", "Ru", "Ru", "Ru", "Ru", "Ru", "Ru", "Ru", "Ru", "Ru", "Ru", "Ru", "Ru", "Ru", "Ru", "Ru", "Ru", "Ru", "Ru", "Ru", "Ru", "Ru", "Ru", "Ru", "Ru", "Ru", "Ru", "Ru", "Ru", "Ru", "Ru", "Ru", "Ru", "Ru", "Ru", "Ru", "Ru", "Ru", "Ru", "Ru", "Ru", "Ru", "Ru", "Ru", "Ru", "Ru", "Ru", "Ru", "Ru", "Ru", "Ru", "Ru", "Ru", "Ru", "Ru", "Ru", "Ru", "Ru", "Ru", "Ru", "Ru", "Ru", "Ru", "Ru", "Ru", "Ru", "Ru", "Ru", "Ru", "Ru", "Ru", "Ru", "Ru", "Ru", "Ru", "Ru", "Ru", "Ru", "Ru", "Ru", "Ru", "Ru", "Ru", "Ru", "Ru"], "cell": [[10.8148, 0.0, 0.0], [-5.4074, 9.365892, 0.0], [0.0, 0.0, 12.7848]], "positions": [[0.000944, 0.003896, 0.004883], [0.000944, 1.567066, 2.16492], [0.000944, 0.003896, 4.26025], [0.000944, 1.563175, 6.397283], [0.000944, 0.003896, 8.534316], [0.000944, 1.567066, 10.629646], [-1.368366, 2.362056, 0.004883], [-1.35121, 3.90857, 2.139573], [-1.352894, 2.347239, 4.270523], [-1.350939, 3.907877, 6.397283], [-1.352894, 2.347239, 8.524043], [-1.35121, 3.90857, 10.654994], [-2.698511, 4.689293, 0.004883], [-2.700987, 6.246452, 2.139573], [-2.703032, 4.686683, 4.267238], [-2.701451, 6.247033, 6.397283], [-2.703032, 4.686683, 8.527328], [-2.700987, 6.246452, 10.654994], [-4.048885, 7.004851, 0.004883], [-4.052712, 8.588204, 2.16492], [-4.053981, 7.025658, 4.270523], [-4.056081, 8.590149, 6.397283], [-4.053981, 7.025658, 8.524043], [-4.052712, 8.588204, 10.629646], [2.727825, 0.010674, 0.004883], [2.700814, 1.562667, 2.133027], [2.707258, 0.004684, 4.270523], [2.703631, 1.564294, 6.397283], [2.707258, 0.004684, 8.524043], [2.700814, 1.562667, 10.661539], [1.370255, 2.362056, 0.004883], [1.353098, 3.90857, 2.139573], [1.354783, 2.347239, 4.270523], [1.352827, 3.907877, 6.397283], [1.354783, 2.347239, 8.524043], [1.353098, 3.90857, 10.654994], [0.000944, 4.686266, 0.004883], [0.000944, 6.247824, 2.135503], [0.000944, 4.688071, 4.265715], [0.000944, 6.247824, 6.397283], [0.000944, 4.688071, 8.528851], [0.000944, 6.247824, 10.659063], [-1.351405, 7.028603, 0.004883], [-1.348833, 8.588451, 2.139573], [-1.349842, 7.027701, 4.265715], [-1.349568, 8.588563, 6.397283], [-1.349842, 7.027701, 8.528851], [-1.348833, 8.588451, 10.654994], [5.408344, -0.001006, 0.004883], [5.408344, 1.565175, 2.137431], [5.408344, 0.004215, 4.267238], [5.408344, 1.565487, 6.397283], [5.408344, 0.004215, 8.527328], [5.408344, 1.565175, 10.657136], [4.055787, 2.344961, 0.004883], [4.056751, 3.906203, 2.137431], [4.054742, 2.344358, 4.265525], [4.057021, 3.906047, 6.397283], [4.054742, 2.344358, 8.529041], [4.056751, 3.906203, 10.657136], [2.700399, 4.689293, 0.004883], [2.702875, 6.246452, 2.139573], [2.70492, 4.686683, 4.267238], [2.703339, 6.247033, 6.397283], [2.70492, 4.686683, 8.527328], [2.702875, 6.246452, 10.654994], [1.353293, 7.028603, 0.004883], [1.350721, 8.588451, 2.139573], [1.35173, 7.027701, 4.265715], [1.351456, 8.588563, 6.397283], [1.35173, 7.027701, 8.528851], [1.350721, 8.588451, 10.654994], [8.088863, 0.010674, 0.004883], [8.115874, 1.562667, 2.133027], [8.10943, 0.004684, 4.270523], [8.113057, 1.564294, 6.397283], [8.10943, 0.004684, 8.524043], [8.115874, 1.562667, 10.661539], [6.760901, 2.344961, 0.004883], [6.759937, 3.906203, 2.137431], [6.761946, 2.344358, 4.265525], [6.759667, 3.906047, 6.397283], [6.761946, 2.344358, 8.529041], [6.759937, 3.906203, 10.657136], [5.408344, 4.687659, 0.004883], [5.408344, 6.252247, 2.133027], [5.408344, 4.688866, 4.265525], [5.408344, 6.248994, 6.397283], [5.408344, 4.688866, 8.529041], [5.408344, 6.252247, 10.661539], [4.050773, 7.004851, 0.004883], [4.0546, 8.588204, 2.16492], [4.055869, 7.025658, 4.270523], [4.057969, 8.590149, 6.397283], [4.055869, 7.025658, 8.524043], [4.0546, 8.588204, 10.629646]]}, "relaxed_by_dft_angstrom": {"symbols": ["Zn", "Ru", "Ru", "Ru", "Ru", "Ru", "Ru", "Ru", "Ru", "Ru", "Ru", "Ru", "Ru", "Ru", "Ru", "Ru", "Ru", "Ru", "Ru", "Ru", "Ru", "Ru", "Ru", "Ru", "Ru", "Ru", "Ru", "Ru", "Ru", "Ru", "Ru", "Ru", "Ru", "Ru", "Ru", "Ru", "Ru", "Ru", "Ru", "Ru", "Ru", "Ru", "Ru", "Ru", "Ru", "Ru", "Ru", "Ru", "Ru", "Ru", "Ru", "Ru", "Ru", "Ru", "Ru", "Ru", "Ru", "Ru", "Ru", "Ru", "Ru", "Ru", "Ru", "Ru", "Ru", "Ru", "Ru", "Ru", "Ru", "Ru", "Ru", "Ru", "Ru", "Ru", "Ru", "Ru", "Ru", "Ru", "Ru", "Ru", "Ru", "Ru", "Ru", "Ru", "Ru", "Ru", "Ru", "Ru", "Ru", "Ru", "Ru", "Ru", "Ru", "Ru", "Ru", "Ru"], "cell": [[10.8148, 0.0, 0.0], [-5.4074, 9.365892, 0.0], [0.0, 0.0, 12.7848]], "positions": [[0.000944, 0.003896, 0.004883], [0.000944, 1.565608, 2.165707], [0.000944, 0.003896, 4.262904], [0.000944, 1.56369, 6.397283], [0.000944, 0.003896, 8.531662], [0.000944, 1.565608, 10.628859], [-1.364914, 2.360069, 0.004883], [-1.352654, 3.907953, 2.138003], [-1.352466, 2.348114, 4.267666], [-1.352047, 3.906703, 6.397283], [-1.352466, 2.348114, 8.5269], [-1.352654, 3.907953, 10.656563], [-2.70064, 4.688064, 0.004883], [-2.702243, 6.24551, 2.138003], [-2.703636, 4.686334, 4.268329], [-2.703022, 6.24666, 6.397283], [-2.703636, 4.686334, 8.526237], [-2.702243, 6.24551, 10.656563], [-4.048879, 7.008834, 0.004883], [-4.053974, 8.588932, 2.165707], [-4.053009, 7.025592, 4.267666], [-4.055635, 8.589891, 6.397283], [-4.053009, 7.025592, 8.5269], [-4.053974, 8.588932, 10.628859], [2.724379, 0.008678, 0.004883], [2.702813, 1.563821, 2.131089], [2.707801, 0.003875, 4.267666], [2.703391, 1.564155, 6.397283], [2.707801, 0.003875, 8.5269], [2.702813, 1.563821, 10.663477], [1.366802, 2.360069, 0.004883], [1.354542, 3.907953, 2.138003], [1.354354, 2.348114, 4.267666], [1.353935, 3.906703, 6.397283], [1.354354, 2.348114, 8.5269], [1.354542, 3.907953, 10.656563], [0.000944, 4.683708, 0.004883], [0.000944, 6.247824, 2.136442], [0.000944, 4.686629, 4.264396], [0.000944, 6.247824, 6.397283], [0.000944, 4.686629, 8.530171], [0.000944, 6.247824, 10.658124], [-1.35362, 7.029882, 0.004883], [-1.348645, 8.590011, 2.138003], [-1.351091, 7.028422, 4.264396], [-1.350031, 8.59011, 6.397283], [-1.351091, 7.028422, 8.530171], [-1.348645, 8.590011, 10.656563], [5.408344, 0.001453, 0.004883], [5.408344, 1.564639, 2.1383], [5.408344, 0.004912, 4.268329], [5.408344, 1.565283, 6.397283], [5.408344, 0.004912, 8.526237], [5.408344, 1.564639, 10.656266], [4.053583, 2.343689, 0.004883], [4.056287, 3.906471, 2.1383], [4.053389, 2.343577, 4.264394], [4.056844, 3.906149, 6.397283], [4.053389, 2.343577, 8.530173], [4.056287, 3.906471, 10.656266], [2.702528, 4.688064, 0.004883], [2.704131, 6.24551, 2.138003], [2.705524, 4.686334, 4.268329], [2.70491, 6.24666, 6.397283], [2.705524, 4.686334, 8.526237], [2.704131, 6.24551, 10.656563], [1.355508, 7.029882, 0.004883], [1.350533, 8.590011, 2.138003], [1.352979, 7.028422, 4.264396], [1.351919, 8.59011, 6.397283], [1.352979, 7.028422, 8.530171], [1.350533, 8.590011, 10.656563], [8.092309, 0.008678, 0.004883], [8.113875, 1.563821, 2.131089], [8.108887, 0.003875, 4.267666], [8.113297, 1.564155, 6.397283], [8.108887, 0.003875, 8.5269], [8.113875, 1.563821, 10.663477], [6.763105, 2.343689, 0.004883], [6.760401, 3.906471, 2.1383], [6.763299, 2.343577, 4.264394], [6.759844, 3.906149, 6.397283], [6.763299, 2.343577, 8.530173], [6.760401, 3.906471, 10.656266], [5.408344, 4.690203, 0.004883], [5.408344, 6.249939, 2.131089], [5.408344, 4.690428, 4.264394], [5.408344, 6.249271, 6.397283], [5.408344, 4.690428, 8.530173], [5.408344, 6.249939, 10.663477], [4.050767, 7.008834, 0.004883], [4.055862, 8.588932, 2.165707], [4.054897, 7.025592, 4.267666], [4.057523, 8.589891, 6.397283], [4.054897, 7.025592, 8.5269], [4.055862, 8.588932, 10.628859]]}}, {"cell": "close-packed stack, pure, with no fault", "k_mesh": [17, 17, 6], "energy_eV": -141376.86864928063, "stress_GPa": [[-0.0061, -0.0, -0.0], [-0.0, -0.0061, 0.0], [-0.0, 0.0, -0.0593]], "total_site_moment_bohr_magnetons": 0.0, "start_made_by": "the ideal lattice", "start_angstrom": {"symbols": ["Ru", "Ru", "Ru", "Ru", "Ru", "Ru", "Ru", "Ru", "Ru", "Ru", "Ru", "Ru", "Ru", "Ru", "Ru", "Ru", "Ru", "Ru", "Ru", "Ru", "Ru", "Ru", "Ru", "Ru"], "cell": [[5.408, 0.0, 0.0], [2.704, 4.683465, 0.0], [0.0, 0.0, 12.786]], "positions": [[0.0, 0.0, 0.0], [6.76, 3.902888, 2.131], [1.352, 2.341733, 0.0], [5.408, 1.561155, 2.131], [2.704, 0.0, 0.0], [4.056, 3.902888, 2.131], [4.056, 2.341733, 0.0], [2.704, 1.561155, 2.131], [0.0, 0.0, 4.262], [6.76, 3.902888, 6.393], [1.352, 2.341733, 4.262], [5.408, 1.561155, 6.393], [2.704, 0.0, 4.262], [4.056, 3.902888, 6.393], [4.056, 2.341733, 4.262], [2.704, 1.561155, 6.393], [0.0, 0.0, 8.524], [6.76, 3.902888, 10.655], [1.352, 2.341733, 8.524], [5.408, 1.561155, 10.655], [2.704, 0.0, 8.524], [4.056, 3.902888, 10.655], [4.056, 2.341733, 8.524], [2.704, 1.561155, 10.655]]}, "relaxed_by_dft_angstrom": {"symbols": ["Ru", "Ru", "Ru", "Ru", "Ru", "Ru", "Ru", "Ru", "Ru", "Ru", "Ru", "Ru", "Ru", "Ru", "Ru", "Ru", "Ru", "Ru", "Ru", "Ru", "Ru", "Ru", "Ru", "Ru"], "cell": [[5.408, 0.0, 0.0], [2.704, 4.683465, 0.0], [0.0, 0.0, 12.786]], "positions": [[-0.0, 0.0, -0.0], [6.76, 3.902888, 2.131], [1.352, 2.341733, -0.0], [5.408, 1.561155, 2.131], [2.704, 0.0, -0.0], [4.056, 3.902888, 2.131], [4.056, 2.341733, -0.0], [2.704, 1.561155, 2.131], [-0.0, 0.0, 4.262], [6.76, 3.902888, 6.393], [1.352, 2.341733, 4.262], [5.408, 1.561155, 6.393], [2.704, 0.0, 4.262], [4.056, 3.902888, 6.393], [4.056, 2.341733, 4.262], [2.704, 1.561155, 6.393], [-0.0, 0.0, 8.524], [6.76, 3.902888, 10.655], [1.352, 2.341733, 8.524], [5.408, 1.561155, 10.655], [2.704, 0.0, 8.524], [4.056, 3.902888, 10.655], [4.056, 2.341733, 8.524], [2.704, 1.561155, 10.655]]}}, {"cell": "close-packed stack, pure, with a fault", "k_mesh": [17, 17, 6], "energy_eV": -141375.7587891387, "stress_GPa": [[0.8181, -0.0008, 0.0001], [-0.0008, 0.8171, -0.0001], [0.0001, -0.0001, -4.6224]], "total_site_moment_bohr_magnetons": 0.0, "start_made_by": "the ideal lattice", "start_angstrom": {"symbols": ["Ru", "Ru", "Ru", "Ru", "Ru", "Ru", "Ru", "Ru", "Ru", "Ru", "Ru", "Ru", "Ru", "Ru", "Ru", "Ru", "Ru", "Ru", "Ru", "Ru", "Ru", "Ru", "Ru", "Ru"], "cell": [[5.408, 0.0, 0.0], [2.704, 4.683465, 0.0], [-1.352, 0.780578, 12.786]], "positions": [[0.0, 0.0, 0.0], [6.76, 3.902888, 2.131], [1.352, 2.341733, 0.0], [5.408, 1.561155, 2.131], [2.704, 0.0, 0.0], [4.056, 3.902888, 2.131], [4.056, 2.341733, 0.0], [2.704, 1.561155, 2.131], [2.704, 4.683465, 4.262], [1.352, 3.902888, 6.393], [1.352, 2.341733, 4.262], [0.0, 1.561155, 6.393], [5.408, 4.683465, 4.262], [4.056, 3.902888, 6.393], [4.056, 2.341733, 4.262], [2.704, 1.561155, 6.393], [2.704, 4.683465, 8.524], [1.352, 3.902888, 10.655], [1.352, 2.341733, 8.524], [0.0, 1.561155, 10.655], [5.408, 4.683465, 8.524], [4.056, 3.902888, 10.655], [4.056, 2.341733, 8.524], [2.704, 1.561155, 10.655]]}, "relaxed_by_dft_angstrom": {"symbols": ["Ru", "Ru", "Ru", "Ru", "Ru", "Ru", "Ru", "Ru", "Ru", "Ru", "Ru", "Ru", "Ru", "Ru", "Ru", "Ru", "Ru", "Ru", "Ru", "Ru", "Ru", "Ru", "Ru", "Ru"], "cell": [[5.408, 0.0, 0.0], [2.704, 4.683465, 0.0], [-1.352, 0.780578, 12.786]], "positions": [[3.4e-05, -2e-05, 0.042559], [6.760016, 3.902878, 2.158645], [1.352034, 2.341713, 0.042559], [5.408016, 1.561146, 2.158645], [2.704034, -2e-05, 0.042559], [4.056016, 3.902878, 2.158645], [4.056034, 2.341713, 0.042559], [2.704016, 1.561146, 2.158645], [2.704011, 4.683459, 4.260442], [1.351989, 3.902894, 6.394558], [1.352011, 2.341726, 4.260442], [-1.1e-05, 1.561162, 6.394558], [5.408011, 4.683459, 4.260442], [4.055989, 3.902894, 6.394558], [4.056011, 2.341726, 4.260442], [2.703989, 1.561162, 6.394558], [2.703984, 4.683475, 8.496355], [1.351966, 3.902908, 10.612441], [1.351984, 2.341742, 8.496355], [-3.4e-05, 1.561175, 10.612441], [5.407984, 4.683475, 8.496355], [4.055966, 3.902908, 10.612441], [4.055984, 2.341742, 8.496355], [2.703966, 1.561175, 10.612441]]}}, {"cell": "close-packed stack, one Zn, with no fault", "k_mesh": [17, 17, 6], "energy_eV": -138811.0027220339, "stress_GPa": [[0.1374, -0.0, -0.0], [-0.0, 0.1374, -0.0], [-0.0, -0.0, -0.7211]], "total_site_moment_bohr_magnetons": 0.0, "start_made_by": "the ideal lattice", "start_angstrom": {"symbols": ["Zn", "Ru", "Ru", "Ru", "Ru", "Ru", "Ru", "Ru", "Ru", "Ru", "Ru", "Ru", "Ru", "Ru", "Ru", "Ru", "Ru", "Ru", "Ru", "Ru", "Ru", "Ru", "Ru", "Ru"], "cell": [[5.41, 0.0, 0.0], [2.705, 4.685197, 0.0], [0.0, 0.0, 12.789]], "positions": [[0.0, 0.0, 0.0], [6.7625, 3.904331, 2.1315], [1.3525, 2.342599, 0.0], [5.41, 1.561732, 2.1315], [2.705, 0.0, 0.0], [4.0575, 3.904331, 2.1315], [4.0575, 2.342599, 0.0], [2.705, 1.561732, 2.1315], [0.0, 0.0, 4.263], [6.7625, 3.904331, 6.3945], [1.3525, 2.342599, 4.263], [5.41, 1.561732, 6.3945], [2.705, 0.0, 4.263], [4.0575, 3.904331, 6.3945], [4.0575, 2.342599, 4.263], [2.705, 1.561732, 6.3945], [0.0, 0.0, 8.526], [6.7625, 3.904331, 10.6575], [1.3525, 2.342599, 8.526], [5.41, 1.561732, 10.6575], [2.705, 0.0, 8.526], [4.0575, 3.904331, 10.6575], [4.0575, 2.342599, 8.526], [2.705, 1.561732, 10.6575]]}, "relaxed_by_dft_angstrom": {"symbols": ["Zn", "Ru", "Ru", "Ru", "Ru", "Ru", "Ru", "Ru", "Ru", "Ru", "Ru", "Ru", "Ru", "Ru", "Ru", "Ru", "Ru", "Ru", "Ru", "Ru", "Ru", "Ru", "Ru", "Ru"], "cell": [[5.41, 0.0, 0.0], [2.705, 4.685197, 0.0], [0.0, 0.0, 12.789]], "positions": [[0.0, 0.0, 0.0], [6.766415, 3.906591, 2.162321], [1.359549, 2.338529, -0.0], [5.41, 1.557212, 2.162321], [2.705, 0.00814, -0.0], [4.053585, 3.906591, 2.162321], [4.050451, 2.338529, 0.0], [2.705, 1.561732, 2.111004], [0.0, 0.0, 4.266466], [6.766749, 3.906784, 6.3945], [1.356284, 2.340414, 4.261892], [5.41, 1.556826, 6.3945], [2.705, 0.00437, 4.261892], [4.053251, 3.906784, 6.3945], [4.053716, 2.340414, 4.261892], [2.705, 1.561732, 6.3945], [0.0, 0.0, 8.522534], [6.766415, 3.906591, 10.626679], [1.356284, 2.340414, 8.527108], [5.41, 1.557212, 10.626679], [2.705, 0.00437, 8.527108], [4.053585, 3.906591, 10.626679], [4.053716, 2.340414, 8.527108], [2.705, 1.561732, 10.677996]]}}, {"cell": "close-packed stack, one Zn in layer 1 from a fault", "k_mesh": [17, 17, 6], "energy_eV": -138810.26147965633, "stress_GPa": [[0.4273, -0.0105, 0.0749], [-0.0105, 0.4152, -0.0432], [0.0749, -0.0432, -4.6936]], "total_site_moment_bohr_magnetons": 0.0, "start_made_by": "the ideal lattice", "start_angstrom": {"symbols": ["Zn", "Ru", "Ru", "Ru", "Ru", "Ru", "Ru", "Ru", "Ru", "Ru", "Ru", "Ru", "Ru", "Ru", "Ru", "Ru", "Ru", "Ru", "Ru", "Ru", "Ru", "Ru", "Ru", "Ru"], "cell": [[5.41, 0.0, 0.0], [2.705, 4.685197, 0.0], [-1.3525, 0.780866, 12.789]], "positions": [[0.0, 0.0, 0.0], [6.7625, 3.904331, 2.1315], [1.3525, 2.342599, 0.0], [5.41, 1.561732, 2.1315], [2.705, 0.0, 0.0], [4.0575, 3.904331, 2.1315], [4.0575, 2.342599, 0.0], [2.705, 1.561732, 2.1315], [2.705, 4.685197, 4.263], [1.3525, 3.904331, 6.3945], [1.3525, 2.342599, 4.263], [0.0, 1.561732, 6.3945], [5.41, 4.685197, 4.263], [4.0575, 3.904331, 6.3945], [4.0575, 2.342599, 4.263], [2.705, 1.561732, 6.3945], [2.705, 4.685197, 8.526], [1.3525, 3.904331, 10.6575], [1.3525, 2.342599, 8.526], [-0.0, 1.561732, 10.6575], [5.41, 4.685197, 8.526], [4.0575, 3.904331, 10.6575], [4.0575, 2.342599, 8.526], [2.705, 1.561732, 10.6575]]}, "relaxed_by_dft_angstrom": {"symbols": ["Zn", "Ru", "Ru", "Ru", "Ru", "Ru", "Ru", "Ru", "Ru", "Ru", "Ru", "Ru", "Ru", "Ru", "Ru", "Ru", "Ru", "Ru", "Ru", "Ru", "Ru", "Ru", "Ru", "Ru"], "cell": [[5.41, 0.0, 0.0], [2.705, 4.685197, 0.0], [-1.3525, 0.780866, 12.789]], "positions": [[-0.040558, 0.023417, -0.031343], [6.775238, 3.90829, 2.179557], [1.37013, 2.33242, 0.038286], [5.412941, 1.548721, 2.179557], [2.657901, -0.049557, 0.053838], [4.039126, 3.914939, 2.191132], [4.076868, 2.408166, 0.053838], [2.715452, 1.555698, 2.140945], [2.705356, 4.684991, 4.271224], [1.355089, 3.903946, 6.401121], [1.355215, 2.341031, 4.264094], [0.001628, 1.559682, 6.401121], [5.411267, 4.681244, 4.264045], [4.060171, 3.902789, 6.410061], [4.061557, 2.343478, 4.264045], [2.709395, 1.559195, 6.369518], [2.708626, 4.683104, 8.490041], [1.348993, 3.855293, 10.595664], [1.354177, 2.34163, 8.519481], [0.040714, 1.589289, 10.595664], [5.413896, 4.688494, 8.501982], [4.078201, 3.892379, 10.645671], [4.056593, 2.337576, 8.501982], [2.662025, 1.586544, 10.588477]]}}, {"cell": "close-packed stack, one Zn in layer 2 from a fault", "k_mesh": [17, 17, 6], "energy_eV": -138810.189188181, "stress_GPa": [[1.0651, -0.0506, -0.0377], [-0.0506, 1.0066, 0.0218], [-0.0377, 0.0218, -5.168]], "total_site_moment_bohr_magnetons": 0.0, "start_made_by": "the ideal lattice", "start_angstrom": {"symbols": ["Ru", "Zn", "Ru", "Ru", "Ru", "Ru", "Ru", "Ru", "Ru", "Ru", "Ru", "Ru", "Ru", "Ru", "Ru", "Ru", "Ru", "Ru", "Ru", "Ru", "Ru", "Ru", "Ru", "Ru"], "cell": [[5.41, 0.0, 0.0], [2.705, 4.685197, 0.0], [-1.3525, 0.780866, 12.789]], "positions": [[0.0, 0.0, 0.0], [6.7625, 3.904331, 2.1315], [1.3525, 2.342599, 0.0], [5.41, 1.561732, 2.1315], [2.705, 0.0, 0.0], [4.0575, 3.904331, 2.1315], [4.0575, 2.342599, 0.0], [2.705, 1.561732, 2.1315], [2.705, 4.685197, 4.263], [1.3525, 3.904331, 6.3945], [1.3525, 2.342599, 4.263], [0.0, 1.561732, 6.3945], [5.41, 4.685197, 4.263], [4.0575, 3.904331, 6.3945], [4.0575, 2.342599, 4.263], [2.705, 1.561732, 6.3945], [2.705, 4.685197, 8.526], [1.3525, 3.904331, 10.6575], [1.3525, 2.342599, 8.526], [-0.0, 1.561732, 10.6575], [5.41, 4.685197, 8.526], [4.0575, 3.904331, 10.6575], [4.0575, 2.342599, 8.526], [2.705, 1.561732, 10.6575]]}, "relaxed_by_dft_angstrom": {"symbols": ["Ru", "Zn", "Ru", "Ru", "Ru", "Ru", "Ru", "Ru", "Ru", "Ru", "Ru", "Ru", "Ru", "Ru", "Ru", "Ru", "Ru", "Ru", "Ru", "Ru", "Ru", "Ru", "Ru", "Ru"], "cell": [[5.41, 0.0, 0.0], [2.705, 4.685197, 0.0], [-1.3525, 0.780866, 12.789]], "positions": [[0.037218, 0.027436, -0.004093], [6.762281, 3.904457, 2.123733], [1.347349, 2.296649, -0.004093], [5.399787, 1.567629, 2.167062], [2.66189, 0.02489, -0.00599], [4.05852, 3.892081, 2.165462], [4.062751, 2.339567, 0.074075], [2.716119, 1.566974, 2.165462], [2.701418, 4.68165, 4.29101], [1.353216, 3.903918, 6.376347], [1.353781, 2.347474, 4.29101], [-0.004114, 1.564108, 6.403936], [5.415378, 4.682092, 4.300903], [4.058875, 3.900584, 6.397015], [4.058106, 2.342248, 4.254881], [2.708932, 1.562416, 6.397015], [2.702529, 4.681871, 8.493482], [1.335534, 3.914126, 10.601796], [1.354145, 2.346401, 8.493482], [0.005949, 1.558298, 10.685089], [5.412194, 4.683931, 8.508634], [4.0754, 3.922761, 10.619674], [4.054753, 2.344185, 8.474433], [2.697989, 1.537015, 10.619674]]}}, {"cell": "close-packed stack, one Zn in layer 3 from a fault", "k_mesh": [17, 17, 6], "energy_eV": -138809.98158157297, "stress_GPa": [[0.9504, -0.0007, 0.045], [-0.0007, 0.9496, -0.026], [0.045, -0.026, -4.9596]], "total_site_moment_bohr_magnetons": 0.0, "start_made_by": "the ideal lattice", "start_angstrom": {"symbols": ["Ru", "Ru", "Ru", "Ru", "Ru", "Ru", "Ru", "Ru", "Zn", "Ru", "Ru", "Ru", "Ru", "Ru", "Ru", "Ru", "Ru", "Ru", "Ru", "Ru", "Ru", "Ru", "Ru", "Ru"], "cell": [[5.41, 0.0, 0.0], [2.705, 4.685197, 0.0], [-1.3525, 0.780866, 12.789]], "positions": [[0.0, 0.0, 0.0], [6.7625, 3.904331, 2.1315], [1.3525, 2.342599, 0.0], [5.41, 1.561732, 2.1315], [2.705, 0.0, 0.0], [4.0575, 3.904331, 2.1315], [4.0575, 2.342599, 0.0], [2.705, 1.561732, 2.1315], [2.705, 4.685197, 4.263], [1.3525, 3.904331, 6.3945], [1.3525, 2.342599, 4.263], [0.0, 1.561732, 6.3945], [5.41, 4.685197, 4.263], [4.0575, 3.904331, 6.3945], [4.0575, 2.342599, 4.263], [2.705, 1.561732, 6.3945], [2.705, 4.685197, 8.526], [1.3525, 3.904331, 10.6575], [1.3525, 2.342599, 8.526], [-0.0, 1.561732, 10.6575], [5.41, 4.685197, 8.526], [4.0575, 3.904331, 10.6575], [4.0575, 2.342599, 8.526], [2.705, 1.561732, 10.6575]]}, "relaxed_by_dft_angstrom": {"symbols": ["Ru", "Ru", "Ru", "Ru", "Ru", "Ru", "Ru", "Ru", "Zn", "Ru", "Ru", "Ru", "Ru", "Ru", "Ru", "Ru", "Ru", "Ru", "Ru", "Ru", "Ru", "Ru", "Ru", "Ru"], "cell": [[5.41, 0.0, 0.0], [2.705, 4.685197, 0.0], [-1.3525, 0.780866, 12.789]], "positions": [[0.009298, -0.005368, 0.034836], [6.777124, 3.916622, 2.135708], [1.330473, 2.355316, 0.038434], [5.406668, 1.542922, 2.135708], [2.697325, -0.027123, 0.040065], [4.042218, 3.913154, 2.132998], [4.077152, 2.362807, 0.040065], [2.70508, 1.561686, 2.178984], [2.70551, 4.684903, 4.287553], [1.353621, 3.907812, 6.421765], [1.358575, 2.339091, 4.256902], [-0.002454, 1.559021, 6.421765], [5.408629, 4.693083, 4.25681], [4.056588, 3.904858, 6.427065], [4.049985, 2.339843, 4.25681], [2.707017, 1.560568, 6.370699], [2.703445, 4.686095, 8.49914], [1.341875, 3.871742, 10.620214], [1.358997, 2.338847, 8.494949], [0.02291, 1.587228, 10.620214], [5.412124, 4.691861, 8.497026], [4.068615, 3.897914, 10.633837], [4.052791, 2.337427, 8.497026], [2.686433, 1.572452, 10.591427]]}}], "run_times": ["r²SCAN lattice constants in the DFT code (2 atoms): 54 s on 16 vCPUs (Intel Xeon).", "r²SCAN equation of state in the DFT code (2 atoms): 19 s on 16 vCPUs (AMD EPYC).", "vibrations with the learned potential PET-OMat (96 atoms): 56 s on 16 vCPUs (AMD EPYC).", "search for sites, and vibrations, with the learned potential PET-OMat (96 atoms): 138 s on 16 vCPUs (AMD EPYC).", "r²SCAN relaxation, 4 runs (24 to 96 atoms): 39 to 250 s each on 16 vCPUs (AMD EPYC, Intel Xeon).", "r²SCAN relaxation, 4 runs (24 atoms): 171 to 670 s each on 60 vCPUs (AMD EPYC).", "search for states of lower symmetry with the learned potential PET-OMat (24 atoms): 17 s on 16 vCPUs (AMD EPYC)."]}